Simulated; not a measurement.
{"material": "Fm-3m Rh₂P(100) on P2₁/m HfTe₃(001)", "family": "joints between two conductors", "design": {"substrate": "HfTe3", "film": "Rh2P", "fit": 1}, "method": "One abrupt interface between two stoichiometric slabs in vacuum, at 0 K, with the film strained to the substrate. Each crystal was relaxed beforehand in r²SCAN+rVV10 in VASP. The learned potential PET-MAD ranked its faces and endings, and with D3 chose the arrangement, and but for a ferromagnet set the film's thinning and inner displacements and each slab's far face, which DFT holds as they are. r²SCAN+rVV10 in our DFT code (PAW, 480 eV, dipole correction) relaxed up to 6 Å on each side of the interface, and the same atoms of each slab alone, for up to three pairs of endings. The values are those of the pair with the highest work of separation less what its two cuts cost in the potential.", "check_against_measurements": {"summary": "The works were compared with published values for 30 pairs. The 6 pairs of solid elements, whose values rest on estimated surface energies, were 0.27 J/m² off (root mean square), but the 24 of a metal on a carbide, nitride or boride, mostly measured as liquid drops and then raised by 28% (the median by which the solid metals' calculated surface energies exceed their liquids' measured surface tensions), were 1.3 J/m² too high on average, and their differences hardly beat predicting none (1.15 against 1.26 J/m²). The work functions of 41 faces, nearly all of elements, were 0.31 eV off, and 0.11 eV too low on average. Works between other compounds, and the distance, are unchecked. About a fifth of the library was added after this comparison: most of its magnets, ordered alloys and semimetals, every crystal of over 24 atoms, and those with Pr, Nd or a noble gas.", "properties": {"work of separation": {"bar": "missed, with an error in a change of 1.18 J/m², against a bar of 0.45 and 1.44 for predicting no change", "least_change_taken_as_resolved": "1.45 J/m²"}, "contact potential": {"bar": "missed, with an error in a change of 0.41 eV, against a bar of 0.30 and 0.82 for predicting no change", "least_change_taken_as_resolved": "0.45 eV"}}}, "warnings": ["Nothing tests whether the two crystals would react, or whether this interface could be grown. Other faces, endings or oxygen contents can give very different values."], "caution": "Some of these results are doubtful; see the notes after them.", "substrate": {"formula": "HfTe3", "space_group": "P2_1/m", "lattice_lengths_A": [5.902, 3.93, 10.174], "face": "(001)", "cells_in_the_ending": 1, "outer_planes_before_relaxing": "Te₂, Hf at 1.7 Å, Te at 2.8 Å", "bare_work_function_eV": 4.92}, "film": {"formula": "Rh2P", "space_group": "Fm-3m", "lattice_lengths_A": [5.498, 5.498, 5.498], "face": "(100)", "cells_in_the_ending": 1, "outer_planes_before_relaxing": "Rh₂, P at 1.4 Å, Rh₂ at 2.7 Å", "bare_work_function_eV": 4.59}, "fit": "3 cells of Rh₂P(100) on 2 of HfTe₃(001), with [011] along [010], in 46.4 Å² and 77 atoms; the film is strained by +1.2% and +1.1% in the plane and −0.2% along its normal", "values": {"work_of_separation_J_per_m2": 2.27, "shortest_distance_across_A": 2.55, "contact_potential_eV": -0.33}, "standard_errors": {}, "definitions": {"work_of_separation_J_per_m2": "The energy to part the interface into two relaxed slabs, with the film still strained.", "shortest_distance_across_A": "The shortest distance between an atom of the substrate and one of the film.", "contact_potential_eV": "The film's work function less the substrate's, on the bare faces that join."}, "search": ["the learned potential PET-MAD, with D3's dispersion, relaxed 32 placings of 2 pairs of endings, and has a work of separation of 2.45 J/m² for this one", "HfTe₃ ends, before relaxing and in one cell of its face, in Te₂, Hf at 1.7 Å, Te at 2.8 Å", "Rh₂P ends, before relaxing and in one cell of its face, in Rh₂, P at 1.4 Å, Rh₂ at 2.7 Å"], "other_endings": [], "bonding": "shortest distance across 2.55 Å (Rh–Te, the film's atom first); contacts within 1.17 times their covalent radii and 0.7 Å of both atoms' shortest: Rh–Te 21.6 per nm² at 2.55–3.14 Å", "structure": {"cell_A": [[3.93, 0.0, 0.0], [0.0, 11.803, 0.0], [0.0, 0.0, 44.8]], "symbols": "Te Te Hf Te Te Hf Te Te Te Te Hf Te Te Hf Te Te Te Te Hf Te Te Hf Te Te Te Te Hf Te Te Hf Te Te P Rh Rh P Rh Rh P Rh Rh P Rh Rh P Rh Rh P Rh Rh P Rh Rh P Rh Rh P Rh Rh P Rh Rh P Rh Rh P Rh Rh P Rh Rh P Rh Rh P Rh Rh", "substrate_atoms": 32, "positions_from_the_learned_potential_A": [[0.99, 0.89, 6.83], [0.98, 3.73, 6.86], [2.95, 2.3, 8.51], [2.95, 5.26, 9.67], [0.98, 2.3, 10.7], [0.98, 5.26, 11.85], [2.95, 3.84, 13.5], [2.95, 0.75, 13.55], [0.98, 2.32, 16.89], [0.98, 5.14, 16.94], [2.95, 3.72, 18.59], [3.02, 0.77, 19.71], [0.98, 3.66, 20.77], [1.1, 0.73, 21.8], [2.87, 5.07, 23.55], [3.08, 2.08, 23.52], [0.99, 6.8, 6.83], [0.98, 9.63, 6.86], [2.95, 8.21, 8.51], [2.95, 11.16, 9.67], [0.98, 8.2, 10.7], [0.98, 11.16, 11.85], [2.95, 9.74, 13.5], [2.95, 6.65, 13.55], [0.98, 8.23, 16.89], [0.98, 11.04, 16.94], [2.95, 9.62, 18.59], [2.91, 6.64, 19.77], [0.97, 9.64, 20.83], [0.94, 6.54, 21.92], [1.94, 10.98, 24.27], [2.9, 8.01, 23.53], [0.1, 8.95, 37.97], [2.07, 8.95, 36.79], [0.1, 6.99, 36.79], [2.06, 10.92, 35.4], [0.1, 10.92, 34.05], [2.06, 8.95, 34.05], [0.1, 8.95, 32.7], [2.06, 8.95, 31.33], [0.1, 10.92, 31.33], [2.06, 10.92, 29.96], [0.09, 10.92, 28.62], [2.05, 8.95, 28.59], [0.07, 8.91, 27.2], [2.01, 8.91, 25.88], [0.02, 10.94, 25.94], [0.1, 5.02, 37.97], [2.07, 5.02, 36.79], [0.1, 3.05, 36.79], [2.06, 6.99, 35.4], [0.1, 6.99, 34.05], [2.06, 5.02, 34.05], [0.1, 5.02, 32.7], [2.06, 5.02, 31.33], [0.1, 6.99, 31.33], [2.06, 6.99, 29.96], [0.1, 6.98, 28.59], [2.06, 5.02, 28.64], [0.1, 5.03, 27.23], [2.07, 5.03, 25.99], [0.04, 6.98, 25.87], [0.1, 1.09, 37.97], [2.07, 1.09, 36.79], [0.1, 10.92, 36.79], [2.06, 3.05, 35.4], [0.1, 3.05, 34.05], [2.06, 1.08, 34.05], [0.1, 1.09, 32.7], [2.06, 1.09, 31.33], [0.1, 3.05, 31.33], [2.06, 3.05, 29.97], [0.1, 3.06, 28.62], [2.05, 1.09, 28.6], [0.08, 1.12, 27.23], [2.05, 1.19, 25.89], [0.07, 3.06, 25.93]], "relaxed_positions_A": [[0.99, 0.89, 6.83], [0.98, 3.73, 6.86], [2.95, 2.3, 8.51], [2.95, 5.26, 9.67], [0.98, 2.3, 10.7], [0.98, 5.26, 11.85], [2.95, 3.84, 13.5], [2.95, 0.75, 13.55], [0.98, 2.32, 16.89], [0.98, 5.14, 16.94], [2.95, 3.72, 18.59], [3.05, 0.76, 19.71], [0.98, 3.66, 20.76], [1.14, 0.71, 21.8], [2.88, 5.08, 23.57], [3.13, 2.07, 23.52], [0.99, 6.8, 6.83], [0.98, 9.63, 6.86], [2.95, 8.21, 8.51], [2.95, 11.16, 9.67], [0.98, 8.2, 10.7], [0.98, 11.16, 11.85], [2.95, 9.74, 13.5], [2.95, 6.65, 13.55], [0.98, 8.23, 16.89], [0.98, 11.04, 16.94], [2.95, 9.62, 18.59], [2.93, 6.65, 19.76], [0.97, 9.62, 20.81], [0.97, 6.54, 21.9], [1.94, 10.99, 24.24], [2.89, 8.0, 23.52], [0.07, 8.95, 37.97], [2.04, 8.95, 36.79], [0.07, 6.99, 36.8], [2.03, 10.92, 35.41], [0.07, 10.92, 34.06], [2.03, 8.95, 34.06], [0.07, 8.95, 32.7], [2.03, 8.95, 31.33], [0.07, 10.92, 31.33], [2.03, 10.92, 29.97], [0.06, 10.92, 28.62], [2.03, 8.95, 28.59], [0.04, 8.91, 27.2], [1.98, 8.93, 25.88], [0.02, 10.94, 25.92], [0.07, 5.02, 37.97], [2.04, 5.02, 36.79], [0.07, 3.05, 36.8], [2.03, 6.99, 35.41], [0.07, 6.98, 34.06], [2.03, 5.02, 34.06], [0.07, 5.02, 32.7], [2.03, 5.02, 31.33], [0.07, 6.99, 31.33], [2.04, 6.99, 29.98], [0.07, 6.98, 28.59], [2.04, 5.02, 28.64], [0.07, 5.03, 27.25], [2.04, 5.01, 26.01], [0.02, 6.97, 25.84], [0.07, 1.08, 37.97], [2.04, 1.08, 36.79], [0.07, 10.92, 36.8], [2.03, 3.05, 35.41], [0.07, 3.05, 34.06], [2.03, 1.08, 34.06], [0.07, 1.08, 32.7], [2.03, 1.08, 31.33], [0.07, 3.05, 31.33], [2.04, 3.05, 29.98], [0.07, 3.07, 28.63], [2.03, 1.09, 28.58], [0.06, 1.12, 27.24], [2.04, 1.18, 25.85], [0.07, 3.07, 25.95]], "largest_force_eV_per_A": 0.017}, "notes_on_the_results": {"warnings": ["The interface has rearranged, moving an atom of Te in HfTe₃ by 1.2 Å. The work includes that, and another search could end elsewhere."]}, "run_times": ["structure search with the learned potential PET-MAD and D3 (77 atoms): 158 s on 16 vCPUs (AMD EPYC).", "r²SCAN+rVV10 relaxation of a slab in our DFT code, 3 runs (32 to 77 atoms): 29 to 155 s each on 16 vCPUs (AMD EPYC, Intel Xeon).", "r²SCAN+rVV10 single point of a slab in our DFT code, 3 runs (32 to 77 atoms): 43 to 293 s each on 16 vCPUs (AMD EPYC)."]}